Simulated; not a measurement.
{"material": "amorphous Ge₀.₉Zn₀.₁O₁.₉ on GaN", "family": "amorphous insulators on GaN and silicon carbide", "design": {"channel": "GaN", "host": "Ge", "guest": "Zn", "share": 0.1, "nitrogen": 0}, "what": "one cell of amorphous Ge₀.₉Zn₀.₁O₁.₉", "formula": "Zn4Ge36O76", "method": "Quenched from the melt with the learned potential PET-MAD, which also gave the vibrations, and relaxed with its cell in r²SCAN (our DFT code). The gap with vibrations is from one snapshot, so its difference from the gap at rest is noisy. A gap is at Γ. It passes over one filled level for every 20 anions, and up to as many empty ones that are spread over fewer than ten atoms. The optical permittivity is from r²SCAN in VASP.", "check_against_measurements": {"summary": "Barriers for holes were compared with 18 photoemission values from three groups, mostly of simple oxides on GaN. A change of insulator within one group's values was 0.63 eV off, against 1.03 eV for predicting no change, but among the metal oxides alone it was hardly better than predicting no change. Barriers for electrons failed the same check (1.6 eV off, no better than no change), and oxynitrides, the interface's own dipole and the other properties are unchecked.", "properties": {"barrier for holes": {"bar": "missed, with an error in a change of 0.63 eV, where 0.5 was allowed and predicting no change gives 1.03", "least_change_taken_as_resolved": "0.65 eV"}}, "failed": {"barrier for electrons": "an error in a change of 1.63 eV, against a bar of 0.50 and 1.60 for predicting no change"}}, "known_limit": "Against 12 measured cases on GaN and SiC, ten of this method's conduction edges were within about 0.8 eV, as often high as low. MgO's was about 3 eV too low, and that of an oxide of Al and Ti 1.5 eV too high. So a change in the barrier for electrons between insulators was no better than predicting none.", "caveats": ["By our own rule, a cell is partly crystallised if its cations' strongest Bragg peak is over half a perfect crystal's. Glassy ones have 0.15 to 0.4 of it, and some lie between.", "The hybrid's gaps of these glasses can miss those of real films by about 2 eV either way. Silica's is 9.9 eV against a measured 8.9 (Afanas'ev and Stesmans, 2000), and MgO's barriers on GaN are 2.3 eV for holes and 0.1 for electrons, against a measured 1.2 and 2.8 (Supardan and colleagues, 2019)."], "quench_ps": 14.7, "partly_crystallised": false, "density_g_cm3": 3.536, "optical_permittivity_zz": 2.537, "gap_ev": {"r2scan": 3.56, "hse06": 4.786, "dielectric_dependent_pbe0": 7.067, "dielectric_dependent_pbe0_with_vibrations": 6.662}, "cations": {"Ge": {"anions_around": 4.028, "median_bond_angstrom": 1.75}, "Zn": {"anions_around": 3.5, "median_bond_angstrom": 1.912}}, "largest_force_left_ev_angstrom": 0.056, "structure_from_learned_potential": {"lattice_angstrom": [[12.397, 0.0, 0.0], [0.0, 12.397, 0.0], [0.0, 0.0, 12.397]], "sites_fractional": [["O", 0.7432, 0.5177, 0.9951], ["O", 0.6542, 0.8357, 0.6903], ["O", 0.7111, 0.0229, 0.57], ["O", 0.219, 0.7413, 0.2366], ["O", 0.633, 0.1959, 0.7543], ["O", 0.7585, 0.9151, 0.1366], ["O", 0.1689, 0.7263, 0.7615], ["Ge", 0.9247, 0.3264, 0.5866], ["O", 0.4154, 0.244, 0.454], ["O", 0.8341, 0.8333, 0.5516], ["O", 0.5342, 0.6417, 0.6425], ["O", 0.4168, 0.7216, 0.4545], ["O", 0.8831, 0.9182, 0.3339], ["O", 0.7997, 0.7496, 0.9824], ["Ge", 0.2681, 0.5253, 0.4902], ["O", 0.6457, 0.6568, 0.8378], ["Ge", 0.5472, 0.0164, 0.9752], ["Ge", 0.7595, 0.3879, 0.9426], ["O", 0.8441, 0.1181, 0.4081], ["O", 0.0951, 0.7586, 0.0385], ["O", 0.286, 0.3525, 0.9576], ["Ge", 0.4606, 0.6197, 0.3649], ["Zn", 0.3416, 0.0377, 0.119], ["Ge", 0.0207, 0.9149, 0.308], ["Ge", 0.716, 0.0588, 0.4347], ["O", 0.6281, 0.3301, 0.9324], ["Ge", 0.7624, 0.6338, 0.9156], ["O", 0.828, 0.9783, 0.7526], ["O", 0.4132, 0.265, 0.7848], ["Ge", 0.1322, 0.2718, 0.2534], ["Ge", 0.8551, 0.6927, 0.5516], ["Ge", 0.059, 0.7577, 0.6733], ["O", 0.9866, 0.4424, 0.0976], ["O", 0.1424, 0.8557, 0.6084], ["O", 0.955, 0.8055, 0.7559], ["O", 0.7888, 0.2881, 0.0453], ["Ge", 0.2193, 0.0596, 0.3517], ["O", 0.0442, 0.2651, 0.6219], ["O", 0.6748, 0.9532, 0.3513], ["O", 0.6144, 0.1188, 0.052], ["Ge", 0.0601, 0.8955, 0.0386], ["O", 0.6237, 0.161, 0.4086], ["Ge", 0.6843, 0.3011, 0.6767], ["O", 0.3804, 0.1685, 0.0548], ["O", 0.0312, 0.6093, 0.256], ["Ge", 0.212, 0.7041, 0.0988], ["O", 0.3246, 0.7305, 0.0269], ["O", 0.0306, 0.9342, 0.1691], ["O", 0.9901, 0.6689, 0.5881], ["Ge", 0.7618, 0.9147, 0.6444], ["Ge", 0.0802, 0.5015, 0.1789], ["Ge", 0.641, 0.2529, 0.0513], ["Ge", 0.7223, 0.623, 0.3397], ["O", 0.734, 0.5105, 0.253], ["O", 0.9212, 0.3382, 0.4459], ["O", 0.1317, 0.4105, 0.2769], ["O", 0.1783, 0.6191, 0.4367], ["Ge", 0.4963, 0.1554, 0.7558], ["O", 0.3077, 0.0388, 0.4618], ["O", 0.8092, 0.2552, 0.6258], ["Ge", 0.9453, 0.9326, 0.8167], ["Ge", 0.5521, 0.2722, 0.4554], ["O", 0.865, 0.595, 0.8238], ["O", 0.1992, 0.2027, 0.354], ["O", 0.5897, 0.3806, 0.3738], ["O", 0.17, 0.2374, 0.1234], ["Ge", 0.4121, 0.6891, 0.5926], ["Ge", 0.1248, 0.688, 0.328], ["O", 0.2141, 0.1606, 0.8612], ["O", 0.1979, 0.5586, 0.1141], ["O", 0.7614, 0.6338, 0.6413], ["O", 0.7031, 0.4327, 0.7298], ["O", 0.4538, 0.9479, 0.0553], ["Zn", 0.4548, 0.7835, 0.0707], ["O", 0.4582, 0.1006, 0.6299], ["Ge", 0.2467, 0.8365, 0.7072], ["O", 0.3759, 0.8032, 0.6656], ["Ge", 0.1771, 0.3145, 0.6223], ["O", 0.6518, 0.9272, 0.9415], ["O", 0.1958, 0.4086, 0.5197], ["Zn", 0.9063, 0.325, 0.1405], ["O", 0.0522, 0.0196, 0.7862], ["O", 0.9208, 0.4578, 0.6392], ["O", 0.946, 0.9218, 0.9576], ["O", 0.2652, 0.9972, 0.2388], ["O", 0.5972, 0.7465, 0.0788], ["Ge", 0.7652, 0.8782, 0.2712], ["O", 0.3788, 0.5052, 0.4028], ["O", 0.349, 0.3655, 0.1788], ["Ge", 0.1758, 0.0282, 0.8554], ["O", 0.2512, 0.1962, 0.612], ["Ge", 0.3586, 0.1445, 0.5388], ["O", 0.7368, 0.7408, 0.2663], ["O", 0.584, 0.3218, 0.5819], ["O", 0.1664, 0.9779, 0.9888], ["O", 0.2091, 0.3639, 0.7497], ["O", 0.0848, 0.0188, 0.3765], ["Ge", 0.6966, 0.8327, 0.038], ["Ge", 0.6753, 0.3831, 0.2646], ["Ge", 0.886, 0.2387, 0.3549], ["Ge", 0.8386, 0.4786, 0.7502], ["O", 0.7907, 0.2965, 0.2652], ["Ge", 0.303, 0.2807, 0.0797], ["O", 0.2711, 0.9499, 0.7865], ["O", 0.4362, 0.628, 0.2283], ["O", 0.5974, 0.3304, 0.16], ["O", 0.3184, 0.5838, 0.609], ["O", 0.4876, 0.0575, 0.8549], ["O", 0.8638, 0.3752, 0.8496], ["Zn", 0.3527, 0.5109, 0.1836], ["Ge", 0.2832, 0.2812, 0.8377], ["O", 0.0541, 0.7969, 0.3775], ["O", 0.9878, 0.2335, 0.2529], ["Ge", 0.6475, 0.6952, 0.7028], ["O", 0.8308, 0.6245, 0.4313], ["O", 0.5976, 0.6136, 0.4032]]}, "structure_after_r2scan": {"lattice_angstrom": [[12.536, -0.623, -0.024], [-0.623, 12.38, 0.068], [-0.024, 0.068, 12.413]], "sites_fractional": [["O", 0.7053, 0.5464, 0.0019], ["O", 0.6529, 0.8342, 0.6857], ["O", 0.7153, 0.0178, 0.5632], ["O", 0.2057, 0.7412, 0.2396], ["O", 0.6342, 0.182, 0.7784], ["O", 0.7643, 0.9179, 0.1228], ["O", 0.1565, 0.7247, 0.7485], ["Ge", 0.9413, 0.315, 0.6214], ["O", 0.438, 0.2381, 0.4517], ["O", 0.8349, 0.8369, 0.546], ["O", 0.5109, 0.6483, 0.6313], ["O", 0.4214, 0.7455, 0.444], ["O", 0.8875, 0.9261, 0.3181], ["O", 0.7862, 0.7686, 0.9455], ["Ge", 0.2505, 0.5308, 0.4696], ["O", 0.6258, 0.6435, 0.8203], ["Ge", 0.5548, 0.0196, 0.9748], ["Ge", 0.7094, 0.4078, 0.9913], ["O", 0.8498, 0.125, 0.4115], ["O", 0.0895, 0.7533, 0.0395], ["O", 0.3028, 0.3492, 0.9523], ["Ge", 0.4556, 0.6478, 0.3529], ["Zn", 0.3661, 0.0307, 0.1269], ["Ge", 0.0201, 0.9053, 0.2981], ["Ge", 0.7214, 0.0539, 0.4271], ["O", 0.578, 0.3445, 0.9832], ["Ge", 0.7405, 0.6405, 0.9002], ["O", 0.8374, 0.9741, 0.7468], ["O", 0.431, 0.264, 0.7859], ["Ge", 0.1477, 0.2722, 0.2623], ["Ge", 0.8382, 0.6946, 0.5437], ["Ge", 0.0452, 0.7535, 0.666], ["O", 0.0227, 0.4053, 0.084], ["O", 0.1325, 0.854, 0.5957], ["O", 0.95, 0.799, 0.7527], ["O", 0.7541, 0.3568, 0.1133], ["Ge", 0.2272, 0.0594, 0.3529], ["O", 0.06, 0.2562, 0.6374], ["O", 0.6831, 0.9455, 0.3416], ["O", 0.6155, 0.1333, 0.0441], ["Ge", 0.0637, 0.8904, 0.0321], ["O", 0.6235, 0.1385, 0.3961], ["Ge", 0.7009, 0.2705, 0.6849], ["O", 0.4084, 0.1932, 0.079], ["O", 0.0271, 0.5791, 0.2376], ["Ge", 0.209, 0.7164, 0.0989], ["O", 0.3193, 0.7691, 0.0338], ["O", 0.0433, 0.9331, 0.1617], ["O", 0.9664, 0.6636, 0.5841], ["Ge", 0.7655, 0.9138, 0.6373], ["Ge", 0.0994, 0.4884, 0.168], ["Ge", 0.5489, 0.2429, 0.0823], ["Ge", 0.7089, 0.622, 0.3288], ["O", 0.7164, 0.5143, 0.2416], ["O", 0.9347, 0.3423, 0.4814], ["O", 0.1682, 0.4153, 0.2671], ["O", 0.1483, 0.6085, 0.4301], ["Ge", 0.4951, 0.1468, 0.7631], ["O", 0.3102, 0.0367, 0.4635], ["O", 0.8273, 0.2281, 0.6558], ["Ge", 0.9478, 0.9262, 0.8111], ["Ge", 0.5779, 0.2553, 0.4497], ["O", 0.8449, 0.5899, 0.8251], ["O", 0.2121, 0.2016, 0.3598], ["O", 0.6447, 0.3705, 0.3928], ["O", 0.1933, 0.2372, 0.1342], ["Ge", 0.4007, 0.7039, 0.5792], ["Ge", 0.1023, 0.6756, 0.3184], ["O", 0.2307, 0.1571, 0.8618], ["O", 0.2093, 0.5685, 0.1059], ["O", 0.7366, 0.6347, 0.6265], ["O", 0.7178, 0.4095, 0.7141], ["O", 0.4698, 0.9511, 0.0706], ["Zn", 0.4579, 0.7806, 0.0885], ["O", 0.4478, 0.0901, 0.6406], ["Ge", 0.2379, 0.8389, 0.6911], ["O", 0.365, 0.8142, 0.6498], ["Ge", 0.1929, 0.3112, 0.618], ["O", 0.6545, 0.943, 0.9317], ["O", 0.1983, 0.4001, 0.5072], ["Zn", 0.9001, 0.3455, 0.1471], ["O", 0.06, 0.0158, 0.7786], ["O", 0.9442, 0.4288, 0.7062], ["O", 0.9531, 0.9165, 0.9525], ["O", 0.2705, 0.013, 0.2343], ["O", 0.594, 0.7488, 0.0571], ["Ge", 0.7673, 0.8789, 0.2578], ["O", 0.3544, 0.5335, 0.3725], ["O", 0.3829, 0.3948, 0.1605], ["Ge", 0.1832, 0.0235, 0.8461], ["O", 0.2632, 0.1985, 0.6049], ["Ge", 0.3685, 0.1442, 0.5405], ["O", 0.7301, 0.7405, 0.2521], ["O", 0.6048, 0.2648, 0.5861], ["O", 0.1755, 0.971, 0.9788], ["O", 0.2406, 0.3655, 0.7405], ["O", 0.0973, 0.9975, 0.3766], ["Ge", 0.6963, 0.8415, 0.0193], ["Ge", 0.6931, 0.3721, 0.2571], ["Ge", 0.9046, 0.2533, 0.3755], ["Ge", 0.8344, 0.4553, 0.7853], ["O", 0.8228, 0.319, 0.2861], ["Ge", 0.3163, 0.2983, 0.0824], ["O", 0.2694, 0.9518, 0.7716], ["O", 0.4324, 0.6664, 0.2166], ["O", 0.5791, 0.2855, 0.213], ["O", 0.3013, 0.5947, 0.586], ["O", 0.4705, 0.054, 0.8692], ["O", 0.8114, 0.3747, 0.9042], ["Zn", 0.3478, 0.5319, 0.1848], ["Ge", 0.3023, 0.2811, 0.8304], ["O", 0.0215, 0.7742, 0.3537], ["O", 0.0064, 0.2434, 0.2775], ["Ge", 0.6322, 0.6928, 0.689], ["O", 0.8153, 0.6294, 0.4212], ["O", 0.5831, 0.6167, 0.3911]]}, "run_times": ["r²SCAN and HSE06 on the channel's crystal in our DFT code (4 atoms): 11 s on 16 vCPUs (Intel Xeon).", "melt, quench and vibrations of the glass with PET-MAD, 6 runs (116 atoms): 1,964 to 2,611 s each on 4 vCPUs (AMD EPYC).", "r²SCAN relaxation of the glass in our DFT code, 6 runs (116 atoms): 251 to 923 s each on 16 vCPUs (Intel Xeon).", "levels of the glass in our DFT code, once with HSE06 and twice with dielectric-dependent PBE0, 6 runs (116 atoms): 713 to 1,367 s each on 16 vCPUs (Intel Xeon).", "melt and quench of the insulator on the channel with PET-MAD, 10 runs (296 atoms): 605 to 1,710 s each on 16 vCPUs (AMD EPYC, Intel Xeon).", "r²SCAN relaxation of the stack in our DFT code, 10 runs (386 atoms): 270 to 1,514 s each on 16 vCPUs (Intel Xeon)."]}